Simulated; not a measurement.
{"formula": "Zr5TaC6", "space_group": "C2/m", "property": "relaxed structure and formation energy", "method": {"name": "r²SCAN", "program": "dft", "known_error": "On alloys and other crystals with few anions or none in our tests, it missed measured formation enthalpies by 0.05 eV per atom and volumes by 1.5% on average. Its competing phases and elements may have used one too. Put on one zero, their energies agreed within 0.13 meV per atom in nine of ten, but about one magnetic run in fifty ended in another state."}, "notes": ["A learned potential took the relaxation's first steps, and DFT finished it. No distortion of lower symmetry was looked for, except any that an order of spins or orbitals brings, so the crystal may be unstable against one.", "The values with spin–orbit coupling rest on a further run, with no atom moved. All the others leave it out.", "The hull is built from a list of measured and predicted phases of these elements, in the same method. Most of those were relaxed by a learned potential and then loosely by DFT, which in a few left the potential's cell as it was.", "In our tests the cohesive energies of 22 transition metals missed by 0.4 eV per atom on average, and a compound carries its elements' errors in proportion.", "The states at the Fermi level are averaged over about 0.1 eV.", "A label such as Zr1 counts that element's sites, in the structure's order.", "The formation energy is relative to ω-Zr (lower in r²SCAN than its usual form), bcc Ta and graphite.", "Our list of phases has no other structure of this formula, so none was compared."], "structure": {"cell": {"a": 5.712, "b": 9.893, "c": 5.713, "beta": 109.48}, "sites": [["Zr", "2a", 0, 0, 0], ["Zr", "4g", 0, 0.3331, 0], ["Zr", "4h", 0, 0.1663, 0.5], ["Ta", "2d", 0, 0.5, 0.5], ["C", "4i", 0.2567, 0, 0.745], ["C", "8j", 0.2439, 0.3374, 0.7443]], "relaxed_in": "r²SCAN", "before_relaxation": {"source": "a calculated one from the Alexandria database", "space_group": "C2/m", "cell": {"a": 5.733, "b": 9.924, "c": 5.73, "beta": 109.52}, "sites": [["Zr", "2a", 0, 0, 0], ["Zr", "4g", 0, 0.3329, 0], ["Zr", "4h", 0, 0.1664, 0.5], ["Ta", "2d", 0, 0.5, 0.5], ["C", "4i", 0.2567, 0, 0.7449], ["C", "8j", 0.2439, 0.3373, 0.7442]]}}, "values": {"formation_energy_eV_per_atom": -0.979, "energy_above_hull_meV_per_atom": 0, "cohesive_energy_eV_per_atom": 7.82, "band_gap_eV": 0.0, "states_at_fermi_level_per_eV_per_atom": 0.17, "unenhanced_sommerfeld_coefficient_mJ_per_K2_per_mol_of_atoms": 0.41, "density_g_per_cm3": 7.74, "volume_Å3_per_atom": 12.68, "magnetic_order": "none", "formation_energy_with_spin_orbit_eV_per_atom": -0.978, "band_gap_with_spin_orbit_eV": 0.0, "states_at_fermi_level_with_spin_orbit_per_eV_per_atom": 0.17, "dimensions_of_bonding": 3, "is_polar": false, "nearest_neighbours_Å": {"Ta–C": 2.28, "Zr–C": 2.33}, "neighbours": {"Zr1": "6 C (4 at 2.33 and 2 at 2.39 Å), 10 Zr at 3.30 Å and 2 Ta at 3.30 Å [ZrC₆ octahedron]", "Zr2": "6 C (4 at 2.33 and 2 at 2.39 Å), 10 Zr at 3.30 Å and 2 Ta at 3.30 Å [ZrC₆ octahedron]", "Zr3": "6 C (4 at 2.33 and 2 at 2.34 Å), 9 Zr (1 at 3.29 and 8 at 3.30 Å) and 3 Ta at 3.30 Å [ZrC₆ octahedron]", "Ta": "6 C at 2.28 Å and 12 Zr at 3.30 Å [TaC₆ octahedron]", "C1": "1 Ta at 2.28 Å and 5 Zr (4 at 2.33 and 1 at 2.39 Å)", "C2": "1 Ta at 2.28 Å and 5 Zr (3 at 2.33, 1 at 2.34 and 1 at 2.39 Å)"}, "lowest_mixture_of_other_formulas": [{"formula": "Zr3TaC4", "space_group": "Cmmm", "share_of_atoms": 0.667, "formation_energy_eV_per_atom": -0.959, "structure_is_from": "Alexandria"}, {"formula": "ZrC", "space_group": "Fm-3m", "share_of_atoms": 0.333, "formation_energy_eV_per_atom": -1.003, "structure_is_from": "the Materials Project"}], "energy_above_that_mixture_meV_per_atom": -6}, "notes_on_the_results": {"notes": ["The relaxed crystal is itself among the listed phases, one from Alexandria.", "No lower state came from starting with parallel spins."]}, "run_times": {"relaxation_and_ground_state": ["The learned potential PET-MAD, first guess at the structure, which DFT may not use (12 atoms): 13 s on 4 vCPUs (AMD EPYC).", "r²SCAN single point, 2 runs (12 atoms): 9 s (4×4×4 k-mesh, spin-polarised) and 12 s (6×6×6 k-mesh, light settings) on 4 vCPUs (AMD EPYC).", "r²SCAN single point, 3 runs (12 atoms): from 6 s (6×6×6 k-mesh, spin-polarised, light settings) to 11 s (576 k-points) on 16 vCPUs (AMD EPYC), summing to 26 s.", "r²SCAN relaxation, 2 runs (12 atoms): 9 s (294 k-points, 5 steps) and 16 s (576 k-points, 3 steps) on 16 vCPUs (AMD EPYC).", "r²SCAN single point with band energies (12 atoms, 288 k-points, bands at 454 k-points): 15 s on 16 vCPUs (AMD EPYC).", "r²SCAN single point with density of states (12 atoms, 5×5×5 k-mesh, 10×10×10 k-mesh for the density of states): 12 s on 16 vCPUs (AMD EPYC).", "r²SCAN+SOC single point with density of states (12 atoms, 5×5×5 k-mesh, 10×10×10 k-mesh for the density of states): 28 s on 16 vCPUs (AMD EPYC).", "Together these used 31 vCPU-minutes."]}}